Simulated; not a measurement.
{"formula": "Sr2Pt4InAs3", "space_group": "P-4m2", "property": "electric field gradients and quadrupole couplings", "method": {"name": "r²SCAN", "program": "dft", "known_error": "In our tests on 74 crystals, 83 quadrupole couplings of various elements lay typically 10% from the measured ones, and within 25% four times in five, though small ones can be far off."}, "notes": ["The gradients are for atoms at rest. Vzz is the tensor's principal value of largest size. A coupling is the size of eQVzz/h, for the isotope's tabulated quadrupole moment Q (Stone, IAEA, INDC(NDS)-0833, 2021). A site's number counts its element's sites in the structure's order.", "Spin–orbit coupling is left out, which can move the gradients at and beside Pt and In. In our tests it moved some heavy elements' by next to nothing, and Bi's in Bi₂Se₃ by over half."], "caution": "Some of these results are doubtful; see the notes after them.", "structure": {"cell": {"a": 4.451, "c": 10.433}, "sites": [["Sr", "2g", 0, 0.5, 0.2406], ["Pt", "1a", 0, 0, 0], ["Pt", "1b", 0.5, 0.5, 0], ["Pt", "2g", 0, 0.5, 0.64], ["In", "1c", 0.5, 0.5, 0.5], ["As", "1d", 0, 0, 0.5], ["As", "2g", 0, 0.5, 0.8768]], "relaxed_in": "r²SCAN", "starting_structure": "a calculated one from the Alexandria database"}, "values": {"sites": {"Sr": {"Vzz_1e21_V_per_m2": -1.69, "asymmetry": 0.66, "isotope": "87Sr", "quadrupole_coupling_size_MHz": 12.5, "highest_NQR_line_MHz": 2.0}, "Pt1": {"Vzz_1e21_V_per_m2": null}, "Pt2": {"Vzz_1e21_V_per_m2": null}, "Pt3": {"Vzz_1e21_V_per_m2": null}, "In": {"Vzz_1e21_V_per_m2": -9.69, "asymmetry": 0.0, "isotope": "115In", "quadrupole_coupling_size_MHz": 181, "highest_NQR_line_MHz": 30.1}, "As1": {"Vzz_1e21_V_per_m2": -4.85, "asymmetry": 0.0, "Vzz_axis": "along c", "isotope": "75As", "quadrupole_coupling_size_MHz": 36.5, "highest_NQR_line_MHz": 18.2}, "As2": {"Vzz_1e21_V_per_m2": -0.95, "asymmetry": 0.06, "Vzz_axis": "at right angles to c", "isotope": "75As", "quadrupole_coupling_size_MHz": 7.13, "highest_NQR_line_MHz": 3.57}}}, "ground_state": {"method": "r²SCAN", "program": "dft", "energy_above_hull_meV_per_atom": 131, "magnetic_order": "none"}, "notes_on_the_results": {"notes": ["In 10²¹ V/m², Vzz comes out as +4.9 (asymmetry 0.00) at Pt1, +4.76 (asymmetry 0.00) at Pt2 and +9.21 (asymmetry 0.78) at Pt3. That isn't given as a value, since it's what is left of large parts that cancel, on which our codes have disagreed.", "By Löwdin's projections, As1's p orbital along the axis of Vzz holds 1.23 electrons, and the two across it 1.12 each on average; As2's p orbital along the axis of Vzz holds 1.20 electrons, and the two across it 1.18 each on average. These counts move charge from anions to cations, so they compare only between sites with like neighbours, and to about 0.03 electron. In our tests an imbalance of under 0.2 electron followed the gradient poorly.", "At Sr and In, a coarser mesh of k-points may change the gradient by up to a quarter, or by 0.04 × 10²¹ V/m² where it is small."]}, "run_times": {"this_property": ["r²SCAN single point with electric field gradients, 2 runs (10 atoms): 26 s (968 k-points) and 40 s (1,960 k-points) on 16 vCPUs (Intel Xeon).", "r²SCAN single point (10 atoms, 432 k-points): 72 s on 4 vCPUs (Intel Xeon).", "Together these used 22 vCPU-minutes."]}}